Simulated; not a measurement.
{"material": "P4/nmm InBi(001) on Pna2₁ ZnSiN₂(100)", "family": "metals on semiconductors and insulators", "design": {"substrate": "ZnSiN2", "film": "InBi", "fit": 1}, "method": "One abrupt interface between two stoichiometric slabs in vacuum, at 0 K, with the film strained to the substrate. Indices are on the axes of each space group's standard setting. Each crystal was relaxed beforehand in r²SCAN+rVV10 in VASP. The learned potential PET-MAD ranked its faces and endings, and with D3 chose the arrangement, and but for magnetic metals and some other magnets set the film's thinning and inner displacements and each slab's far face, which DFT holds as they are. r²SCAN+rVV10 in our DFT code (PAW, 480 eV, dipole correction) relaxed up to 6 Å on each side of the interface, and the same atoms of each slab alone, for up to three pairs of endings. The values are those of the pair with the highest work of separation less the cost of its two cuts, which is the potential's less what the bare slabs gain in DFT. Band edges are those of the unstrained bulk crystals in HSE06, plus any spin–orbit shift from r²SCAN in VASP, lined up by the atoms' potentials in each slab's middle, and followed to the interface along any field there.", "check_against_measurements": {"summary": "The barriers were compared with published measurements on 249 pairs, whatever face was measured and with a pair's two barriers related by its measured gap, and were 0.45 eV off for electrons and 0.53 for holes (root mean square), with the largest misses on wide gaps. Their differences between two substrates under one metal beat predicting none, though for electrons only narrowly without the gaps of over 5 eV, but those between two metals on one substrate didn't: they were 0.44 eV off against 0.38, though 70% of those measured at 0.2 eV or more had the right sign. The works were compared with those of 62 pairs, mostly from liquid drops on ceramics or glass and then raised by 28% (the median by which the solid metals' calculated surface energies exceed their liquids' measured surface tensions), and were 0.76 J/m² too high on average, most of all on nitrides, SiC and diamond, and their differences were worse than predicting none (1.04 against 0.54 J/m²). The dipole is unchecked. Where two metals' barriers were calculated to differ by 0.65 eV or more, the measured difference was typically a third of that, so a ranking of metals is the calculation's, and may not hold in real contacts. The 25 electron barriers that were calculated at 0.6 eV or less, with 1.5 eV or more for holes, were 0.5 eV too low on average. About a fifth of the library was added after this comparison: most of its magnets, ordered alloys and semimetals, every crystal of over 24 atoms, and those with Pr, Nd or a noble gas. Eleven electron barriers with those metals, seven of them Cr's, were then 0.77 eV off, or 0.43 without Cr on BN, which was 2.2 eV too low. Three more were stopped unfinished.", "properties": {"electron barrier": {"bar": "missed, with an error in a change of substrate of 0.63 eV, against a bar of 0.40 and 1.31 for predicting no change", "least_change_taken_as_resolved": "0.65 eV"}, "hole barrier": {"bar": "missed, with an error in a change of substrate of 0.80 eV, against a bar of 0.40 and 1.71 for predicting no change", "least_change_taken_as_resolved": "0.8 eV"}}, "failed": {"a barrier's change between two metals on one substrate": "an error of 0.44 eV, against a bar of 0.40 and 0.38 for predicting no change", "work of separation": "an error in a change of 1.04 J/m², against a bar of 0.45 and 0.54 for predicting no change"}}, "known_limit": "Against measurements of liquid metals on crystals with a gap, this method's works of separation did worse than predicting no change. They are those of ideal, clean faces, and can be many times the measured ones, above all on diamond, SiC and nitrides.", "warnings": ["Nothing tests how far the two crystals would react in time, or whether this interface could be grown. Other faces, endings or oxygen contents can give very different values."], "caution": "Some of these results are doubtful; see the notes after them.", "substrate": {"formula": "ZnSiN2", "space_group": "Pna2_1", "lattice_lengths_A": [5.229, 6.244, 5.019], "face": "(100)", "cells_in_the_ending": 1, "outer_planes_before_relaxing": "ZnSiN₂, ZnSiN₂ at 1.0 Å, ZnSiN₂ at 2.8 Å", "on_the_relaxed_bare_face": "each element's outermost atom lies at a depth of 0.0 Å for N, 0.2 Å for Zn and 0.5 Å for Si", "hse06_gap_eV": 4.88, "r2scan_rvv10_gap_without_spin_orbit_coupling_eV": 3.86, "spin_orbit_coupling_included": true, "bare_ionisation_energy_eV": 7.12, "bare_electron_affinity_eV": 2.24}, "film": {"formula": "InBi", "space_group": "P4/nmm", "lattice_lengths_A": [4.867, 4.867, 5.165], "face": "(001)", "cells_in_the_ending": 1, "outer_planes_before_relaxing": "Bi, In₂ at 1.9 Å", "on_the_relaxed_bare_face": "each element's outermost atom lies at a depth of 0.0 Å for Bi and 1.8 Å for In", "note": "The lattice lengths are the unstrained crystal's, and the bare levels the strained film's.", "bare_work_function_eV": 4.38}, "fit": "4 cells of InBi(001) on 3 of ZnSiN₂(100), with [100] along [001], in 94.0 Å² and 216 atoms; the film is strained by +3.1% and −3.8% in the plane and +0.5% along its normal", "values": {"electron_barrier_eV": 2.72, "hole_barrier_eV": 2.16, "work_of_separation_J_per_m2": 0.72, "shortest_distance_across_A": 2.37, "interface_dipole_eV": -0.58}, "standard_errors": {}, "definitions": {"electron_barrier_eV": "The substrate's conduction edge less the Fermi level.", "hole_barrier_eV": "The Fermi level less the substrate's valence edge.", "work_of_separation_J_per_m2": "The energy to part the interface into two relaxed slabs, with the film still strained.", "shortest_distance_across_A": "The shortest distance between an atom of the substrate and one of the film.", "interface_dipole_eV": "How far joining raises the film's levels against the substrate's, from where a common vacuum level puts them."}, "search": ["the learned potential PET-MAD, with D3's dispersion, relaxed 32 placings, and has a work of separation of 0.72 J/m² for this one", "ZnSiN₂ ends, before relaxing and in one cell of its face, in ZnSiN₂, ZnSiN₂ at 1.0 Å, ZnSiN₂ at 2.8 Å", "InBi ends, before relaxing and in one cell of its face, in Bi, In₂ at 1.9 Å"], "other_endings": [], "bonding": "shortest distance across 2.37 Å (Bi–N, the film's atom first); contacts within 1.17 times their covalent radii and 0.7 Å of both atoms' shortest: Bi–N 2.1 per nm² at 2.37–2.41 Å, Bi–Zn 2.1 per nm² at 2.77–2.82 Å, Bi–Si 2.1 per nm² at 2.80–2.83 Å", "structure": {"cell_A": [[5.019, 0.0, 0.0], [0.0, 18.733, 0.0], [0.0, 0.0, 46.08]], "symbols": "N Zn Si N N Si Zn N N Zn Si N N Si Zn N N Zn Si N N Si Zn N N Zn Si N N Si Zn N N Zn Si N N Si Zn N N Zn Si N N Si Zn N N Zn Si N N Si Zn N N Zn Si N N Si Zn N N Zn Si N N Si Zn N N Zn Si N N Si Zn N N Zn Si N N Si Zn N N Zn Si N N Si Zn N N Zn Si N N Si Zn N N Zn Si N N Si Zn N N Zn Si N N Si Zn N N Zn Si N N Si Zn N N Zn Si N N Si Zn N N Zn Si N N Si Zn N N Zn Si N N Si Zn N N Zn Si N N Si Zn N N Zn Si N N Si Zn N Bi In In Bi Bi In In Bi Bi In In Bi Bi In In Bi Bi In In Bi Bi In In Bi Bi In In Bi Bi In In Bi Bi In In Bi Bi In In Bi Bi In In Bi Bi In In Bi", "substrate_atoms": 168, "positions_from_the_learned_potential_A": [[0.49, 5.35, 6.62], [2.35, 5.47, 6.85], [2.39, 2.41, 7.18], [0.77, 2.51, 6.93], [3.3, 3.79, 7.39], [0.04, 3.98, 7.47], [5.02, 0.75, 7.44], [3.02, 0.94, 7.74], [0.46, 4.05, 9.22], [2.49, 3.93, 9.42], [2.5, 0.77, 9.44], [0.78, 0.62, 9.5], [3.29, 5.62, 10.07], [0.02, 5.46, 10.15], [0.01, 2.34, 10.2], [2.99, 2.18, 10.33], [0.48, 5.3, 11.83], [2.51, 5.47, 11.96], [2.51, 2.34, 12.01], [0.77, 2.5, 12.1], [3.28, 3.74, 12.68], [5.02, 3.9, 12.77], [0.0, 0.78, 12.83], [2.99, 0.95, 12.96], [0.48, 4.07, 14.44], [2.51, 3.9, 14.57], [2.51, 0.78, 14.63], [0.77, 0.62, 14.72], [3.28, 5.63, 15.3], [5.02, 5.46, 15.39], [0.0, 2.35, 15.44], [2.99, 2.17, 15.57], [0.48, 5.3, 17.06], [2.51, 5.47, 17.18], [2.51, 2.34, 17.24], [0.77, 2.5, 17.33], [3.28, 3.74, 17.91], [5.02, 3.9, 18.0], [0.0, 0.78, 18.06], [2.99, 0.95, 18.18], [0.48, 4.06, 19.67], [2.52, 3.91, 19.82], [2.51, 0.8, 19.86], [0.77, 0.64, 19.93], [3.28, 5.62, 20.51], [5.01, 5.46, 20.58], [5.01, 2.35, 20.67], [2.97, 2.18, 20.81], [0.51, 5.3, 22.25], [2.52, 5.49, 22.53], [2.53, 2.31, 22.54], [0.77, 2.47, 22.61], [3.3, 3.74, 23.11], [4.97, 3.9, 23.09], [4.91, 0.8, 23.35], [2.98, 0.89, 23.4], [0.49, 11.59, 6.62], [2.35, 11.71, 6.85], [2.39, 8.65, 7.18], [0.77, 8.75, 6.93], [3.3, 10.04, 7.39], [0.04, 10.23, 7.47], [5.02, 7.0, 7.44], [3.02, 7.19, 7.74], [0.46, 10.29, 9.22], [2.49, 10.17, 9.42], [2.5, 7.01, 9.44], [0.78, 6.87, 9.5], [3.29, 11.87, 10.07], [0.02, 11.7, 10.15], [0.01, 8.59, 10.2], [2.99, 8.42, 10.33], [0.48, 11.54, 11.83], [2.51, 11.71, 11.96], [2.51, 8.59, 12.01], [0.77, 8.75, 12.1], [3.28, 9.98, 12.68], [5.02, 10.15, 12.77], [0.0, 7.02, 12.83], [2.99, 7.19, 12.96], [0.48, 10.31, 14.44], [2.51, 10.14, 14.57], [2.51, 7.03, 14.63], [0.77, 6.86, 14.72], [3.28, 11.87, 15.3], [5.02, 11.71, 15.39], [0.0, 8.59, 15.44], [2.99, 8.42, 15.57], [0.48, 11.54, 17.06], [2.51, 11.71, 17.18], [2.51, 8.59, 17.24], [0.77, 8.75, 17.33], [3.28, 9.98, 17.91], [5.02, 10.15, 18.0], [0.0, 7.02, 18.06], [2.99, 7.19, 18.18], [0.48, 10.32, 19.68], [2.52, 10.14, 19.82], [2.52, 7.02, 19.86], [0.77, 6.86, 19.93], [3.28, 11.87, 20.54], [5.01, 11.7, 20.62], [5.01, 8.57, 20.63], [2.98, 8.43, 20.77], [0.49, 11.55, 22.31], [2.52, 11.7, 22.52], [2.56, 8.52, 22.51], [0.79, 8.7, 22.53], [3.29, 9.98, 23.09], [4.97, 10.08, 23.08], [4.89, 7.02, 23.13], [3.02, 7.15, 23.38], [0.49, 17.84, 6.62], [2.35, 17.95, 6.85], [2.39, 14.9, 7.18], [0.77, 14.99, 6.93], [3.3, 16.28, 7.39], [0.04, 16.47, 7.47], [5.02, 13.24, 7.44], [3.02, 13.43, 7.74], [0.46, 16.54, 9.22], [2.49, 16.42, 9.42], [2.5, 13.26, 9.44], [0.78, 13.11, 9.5], [3.29, 18.11, 10.07], [0.02, 17.95, 10.15], [0.01, 14.83, 10.2], [2.99, 14.67, 10.33], [0.48, 17.78, 11.83], [2.51, 17.96, 11.96], [2.51, 14.83, 12.01], [0.77, 14.99, 12.1], [3.28, 16.23, 12.68], [5.02, 16.39, 12.77], [0.0, 13.27, 12.83], [2.99, 13.44, 12.96], [0.48, 16.56, 14.44], [2.51, 16.39, 14.57], [2.51, 13.27, 14.63], [0.77, 13.11, 14.72], [3.28, 18.12, 15.3], [5.02, 17.95, 15.39], [0.0, 14.83, 15.44], [2.99, 14.66, 15.57], [0.48, 17.78, 17.06], [2.51, 17.96, 17.18], [2.51, 14.83, 17.24], [0.77, 14.99, 17.33], [3.28, 16.23, 17.91], [5.02, 16.39, 18.0], [0.0, 13.27, 18.06], [2.99, 13.44, 18.18], [0.48, 16.57, 19.67], [2.51, 16.4, 19.79], [2.51, 13.26, 19.86], [0.77, 13.1, 19.95], [3.28, 18.12, 20.5], [5.01, 17.99, 20.56], [5.0, 14.8, 20.58], [2.97, 14.68, 20.77], [0.5, 17.81, 22.25], [2.51, 17.97, 22.44], [2.53, 14.79, 22.48], [0.78, 14.96, 22.56], [3.29, 16.24, 23.06], [4.91, 16.35, 22.82], [4.9, 13.24, 23.32], [2.96, 13.42, 23.4], [3.53, 11.8, 39.46], [3.52, 14.14, 37.58], [1.02, 11.8, 37.75], [1.01, 14.14, 35.78], [3.52, 11.79, 34.45], [3.52, 14.13, 32.47], [1.01, 11.79, 32.61], [1.01, 14.14, 30.63], [3.47, 11.78, 29.49], [3.98, 14.09, 27.35], [1.05, 11.89, 27.73], [1.63, 13.82, 25.47], [3.53, 7.11, 39.46], [3.52, 9.45, 37.58], [1.02, 7.11, 37.75], [1.01, 9.46, 35.78], [3.52, 7.11, 34.45], [3.52, 9.45, 32.47], [1.01, 7.11, 32.61], [1.01, 9.45, 30.63], [3.16, 7.12, 28.98], [3.67, 9.62, 27.32], [0.82, 7.17, 27.09], [1.12, 9.78, 25.62], [3.53, 2.43, 39.46], [3.52, 4.77, 37.58], [1.02, 2.43, 37.75], [1.01, 4.77, 35.78], [3.52, 2.43, 34.45], [3.52, 4.77, 32.47], [1.01, 2.43, 32.61], [1.01, 4.77, 30.63], [3.48, 2.41, 29.29], [3.66, 4.68, 27.25], [1.06, 2.34, 27.5], [1.1, 4.62, 25.53], [3.53, 16.48, 39.46], [3.52, 0.09, 37.58], [1.02, 16.48, 37.75], [1.01, 0.09, 35.78], [3.52, 16.48, 34.45], [3.52, 0.08, 32.47], [1.01, 16.48, 32.61], [1.01, 0.09, 30.63], [3.42, 16.42, 29.2], [4.02, 18.73, 27.33], [1.17, 16.43, 27.12], [1.68, 0.27, 25.41]], "relaxed_positions_A": [[0.49, 5.35, 6.62], [2.35, 5.47, 6.85], [2.39, 2.41, 7.18], [0.77, 2.51, 6.93], [3.3, 3.79, 7.39], [0.04, 3.98, 7.47], [5.02, 0.75, 7.44], [3.02, 0.94, 7.74], [0.46, 4.05, 9.22], [2.49, 3.93, 9.42], [2.5, 0.77, 9.44], [0.78, 0.62, 9.5], [3.29, 5.62, 10.07], [0.02, 5.46, 10.15], [0.01, 2.34, 10.2], [2.99, 2.18, 10.33], [0.48, 5.3, 11.83], [2.51, 5.47, 11.96], [2.51, 2.34, 12.01], [0.77, 2.5, 12.1], [3.28, 3.74, 12.68], [5.02, 3.9, 12.77], [0.0, 0.78, 12.83], [2.99, 0.95, 12.96], [0.48, 4.07, 14.44], [2.51, 3.9, 14.57], [2.51, 0.78, 14.63], [0.77, 0.62, 14.72], [3.28, 5.63, 15.3], [5.02, 5.46, 15.39], [0.0, 2.35, 15.44], [2.99, 2.17, 15.57], [0.48, 5.3, 17.06], [2.51, 5.47, 17.18], [2.51, 2.34, 17.24], [0.77, 2.5, 17.33], [3.28, 3.74, 17.91], [5.02, 3.9, 18.0], [0.0, 0.78, 18.06], [2.99, 0.95, 18.18], [0.48, 4.06, 19.67], [2.52, 3.91, 19.82], [2.51, 0.8, 19.86], [0.78, 0.64, 19.94], [3.29, 5.62, 20.52], [5.01, 5.46, 20.59], [5.01, 2.35, 20.68], [2.98, 2.18, 20.82], [0.51, 5.29, 22.26], [2.54, 5.49, 22.53], [2.54, 2.32, 22.54], [0.79, 2.47, 22.62], [3.31, 3.73, 23.13], [4.98, 3.9, 23.1], [4.94, 0.79, 23.34], [3.01, 0.89, 23.39], [0.49, 11.59, 6.62], [2.35, 11.71, 6.85], [2.39, 8.65, 7.18], [0.77, 8.75, 6.93], [3.3, 10.04, 7.39], [0.04, 10.23, 7.47], [5.02, 7.0, 7.44], [3.02, 7.19, 7.74], [0.46, 10.29, 9.22], [2.49, 10.17, 9.42], [2.5, 7.01, 9.44], [0.78, 6.87, 9.5], [3.29, 11.87, 10.07], [0.02, 11.7, 10.15], [0.01, 8.59, 10.2], [2.99, 8.42, 10.33], [0.48, 11.54, 11.83], [2.51, 11.71, 11.96], [2.51, 8.59, 12.01], [0.77, 8.75, 12.1], [3.28, 9.98, 12.68], [5.02, 10.15, 12.77], [0.0, 7.02, 12.83], [2.99, 7.19, 12.96], [0.48, 10.31, 14.44], [2.51, 10.14, 14.57], [2.51, 7.03, 14.63], [0.77, 6.86, 14.72], [3.28, 11.87, 15.3], [5.02, 11.71, 15.39], [0.0, 8.59, 15.44], [2.99, 8.42, 15.57], [0.48, 11.54, 17.06], [2.51, 11.71, 17.18], [2.51, 8.59, 17.24], [0.77, 8.75, 17.33], [3.28, 9.98, 17.91], [5.02, 10.15, 18.0], [0.0, 7.02, 18.06], [2.99, 7.19, 18.18], [0.48, 10.32, 19.68], [2.52, 10.13, 19.82], [2.52, 7.02, 19.87], [0.78, 6.86, 19.93], [3.28, 11.87, 20.54], [5.01, 11.7, 20.62], [5.01, 8.57, 20.64], [2.98, 8.43, 20.79], [0.5, 11.55, 22.32], [2.52, 11.69, 22.51], [2.56, 8.51, 22.53], [0.8, 8.7, 22.55], [3.3, 9.98, 23.1], [4.97, 10.08, 23.08], [4.9, 7.02, 23.16], [3.02, 7.14, 23.41], [0.49, 17.84, 6.62], [2.35, 17.95, 6.85], [2.39, 14.9, 7.18], [0.77, 14.99, 6.93], [3.3, 16.28, 7.39], [0.04, 16.47, 7.47], [5.02, 13.24, 7.44], [3.02, 13.43, 7.74], [0.46, 16.54, 9.22], [2.49, 16.42, 9.42], [2.5, 13.26, 9.44], [0.78, 13.11, 9.5], [3.29, 18.11, 10.07], [0.02, 17.95, 10.15], [0.01, 14.83, 10.2], [2.99, 14.67, 10.33], [0.48, 17.78, 11.83], [2.51, 17.96, 11.96], [2.51, 14.83, 12.01], [0.77, 14.99, 12.1], [3.28, 16.23, 12.68], [5.02, 16.39, 12.77], [0.0, 13.27, 12.83], [2.99, 13.44, 12.96], [0.48, 16.56, 14.44], [2.51, 16.39, 14.57], [2.51, 13.27, 14.63], [0.77, 13.11, 14.72], [3.28, 18.12, 15.3], [5.02, 17.95, 15.39], [0.0, 14.83, 15.44], [2.99, 14.66, 15.57], [0.48, 17.78, 17.06], [2.51, 17.96, 17.18], [2.51, 14.83, 17.24], [0.77, 14.99, 17.33], [3.28, 16.23, 17.91], [5.02, 16.39, 18.0], [0.0, 13.27, 18.06], [2.99, 13.44, 18.18], [0.48, 16.56, 19.67], [2.51, 16.4, 19.79], [2.52, 13.26, 19.86], [0.78, 13.1, 19.95], [3.28, 18.12, 20.5], [5.01, 17.98, 20.57], [5.01, 14.8, 20.59], [2.99, 14.68, 20.78], [0.51, 17.81, 22.25], [2.53, 17.97, 22.42], [2.55, 14.8, 22.48], [0.8, 14.97, 22.57], [3.3, 16.24, 23.08], [4.93, 16.35, 22.86], [4.93, 13.23, 23.33], [3.0, 13.43, 23.39], [3.38, 11.78, 39.52], [3.38, 14.12, 37.64], [0.87, 11.78, 37.81], [0.86, 14.12, 35.84], [3.37, 11.78, 34.51], [3.37, 14.12, 32.53], [0.86, 11.78, 32.67], [0.86, 14.12, 30.69], [3.3, 11.78, 29.53], [3.96, 14.14, 27.48], [0.91, 11.93, 27.75], [1.73, 13.76, 25.42], [3.38, 7.1, 39.52], [3.38, 9.44, 37.64], [0.87, 7.1, 37.81], [0.86, 9.44, 35.84], [3.37, 7.1, 34.51], [3.37, 9.44, 32.53], [0.86, 7.1, 32.67], [0.86, 9.44, 30.69], [3.21, 7.09, 29.05], [3.63, 9.62, 27.38], [0.81, 7.19, 27.17], [1.1, 9.79, 25.65], [3.38, 2.42, 39.52], [3.38, 4.76, 37.64], [0.87, 2.41, 37.81], [0.86, 4.76, 35.84], [3.37, 2.41, 34.51], [3.37, 4.75, 32.53], [0.86, 2.41, 32.67], [0.86, 4.75, 30.69], [3.32, 2.36, 29.3], [3.61, 4.64, 27.3], [0.94, 2.3, 27.46], [1.07, 4.66, 25.56], [3.38, 16.46, 39.52], [3.38, 0.07, 37.64], [0.87, 16.46, 37.81], [0.86, 0.07, 35.84], [3.37, 16.46, 34.51], [3.37, 0.07, 32.53], [0.86, 16.46, 32.67], [0.86, 0.07, 30.69], [3.03, 16.4, 29.2], [4.02, 18.65, 27.44], [1.04, 16.41, 26.89], [1.79, 0.31, 25.33]], "largest_force_eV_per_A": 0.037}, "notes_on_the_results": {"warnings": ["The calculated cell of InBi differs in shape from its measured one by over 5%, so the fit and the strains may not be the real crystal's."]}, "run_times": ["structure search with the learned potential PET-MAD and D3 (216 atoms): 595 s on 16 vCPUs (AMD EPYC).", "r²SCAN+rVV10 potentials and edges of a bulk crystal in our DFT code (16 atoms): 5 s on 16 vCPUs (AMD EPYC).", "HSE06 band edges of a bulk crystal in our DFT code (16 atoms): 12 s on 16 vCPUs (Intel Xeon).", "r²SCAN+rVV10 relaxation of a slab in our DFT code, 3 runs (48 to 216 atoms): 52 to 1,518 s each on 16 vCPUs (AMD EPYC).", "r²SCAN+rVV10 single point of a slab in our DFT code (216 atoms): 269 s on 60 vCPUs (Intel Xeon).", "r²SCAN+rVV10 single point of a slab in our DFT code, 2 runs (48 to 168 atoms): 56 to 143 s each on 16 vCPUs (AMD EPYC)."]}